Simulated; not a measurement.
{"material": "amorphous Si₀.₆Ca₀.₄O₁.₆ on GaN", "family": "amorphous insulators on GaN and silicon carbide", "design": {"channel": "GaN", "host": "Si", "guest": "Ca", "share": 0.4, "nitrogen": 0}, "what": "one periodic stack of amorphous Si₀.₆Ca₀.₄O₁.₆ and GaN(0001), with two interfaces", "formula": "Ca18Ga120H18N120O81Si27", "method": "Quenched from the melt with the learned potential PET-MAD, and partly relaxed in r²SCAN with the channel's inner planes held. The barriers use this stack's line-up, HSE06 edges for the channel, and dielectric-dependent PBE0 edges for the vibrating glass. The channel is two mirrored halves, whose backs are capped with hydrogen and face each other across a gap.", "check_against_measurements": {"summary": "Barriers for holes were compared with 18 photoemission values from three groups, mostly of simple oxides on GaN. A change of insulator within one group's values was 0.63 eV off, against 1.03 eV for predicting no change, but among the metal oxides alone it was hardly better than predicting no change. Barriers for electrons failed the same check (1.6 eV off, no better than no change), and oxynitrides, the interface's own dipole and the other properties are unchecked.", "properties": {"barrier for holes": {"bar": "missed, with an error in a change of 0.63 eV, where 0.5 was allowed and predicting no change gives 1.03", "least_change_taken_as_resolved": "0.65 eV"}}, "failed": {"barrier for electrons": "an error in a change of 1.63 eV, against a bar of 0.50 and 1.60 for predicting no change"}}, "known_limit": "Against 12 measured cases on GaN and SiC, ten of this method's conduction edges were within about 0.8 eV, as often high as low. MgO's was about 3 eV too low, and that of an oxide of Al and Ti 1.5 eV too high. So a change in the barrier for electrons between insulators was no better than predicting none.", "caveats": ["By our own rule, a cell is partly crystallised if its cations' strongest Bragg peak is over half a perfect crystal's. Glassy ones have 0.15 to 0.4 of it, and some lie between.", "The hybrid's gaps of these glasses can miss those of real films by about 2 eV either way. Silica's is 9.9 eV against a measured 8.9 (Afanas'ev and Stesmans, 2000), and MgO's barriers on GaN are 2.3 eV for holes and 0.1 for electrons, against a measured 1.2 and 2.8 (Supardan and colleagues, 2019)."], "against_photoemission": "This very pair wasn't compared. In the check's SiO₂ on GaN, the barrier for holes is within 0.1 eV of the median of 2 series of measurements (whose values span 1.2 eV). This design may miss by another amount.", "quench_ps": 13.8, "partly_crystallised": false, "strongest_bragg_peak_of_the_cations": 0.2, "barriers_ev": {"electrons": 2.629, "holes": 2.102}, "r2scan_gap_at_one_k_point_ev": 1.887, "largest_force_left_ev_angstrom": 0.086, "structure_from_learned_potential": {"lattice_angstrom": [[9.567, 5.524, 0.0], [-9.567, 5.524, 0.0], [0.0, 0.0, 47.09]], "sites_fractional": [["Ga", 0.9997, 0.4993, 0.5963], ["Ga", 0.168, 0.8386, 0.596], ["Ga", 0.9999, 0.9986, 0.5935], ["Ga", 0.1684, 0.3321, 0.597], ["Ga", 0.3396, 0.6692, 0.596], ["Ga", 0.3343, 0.1673, 0.5953], ["Ga", 0.5009, 0.4982, 0.5927], ["Ga", 0.6688, 0.8284, 0.5949], ["Ga", 0.4932, 0.9942, 0.596], ["Ga", 0.666, 0.332, 0.5952], ["Ga", 0.8374, 0.6652, 0.5956], ["Ga", 0.8322, 0.1702, 0.5967], ["N", 0.1706, 0.6685, 0.5845], ["N", 0.3333, 0.0025, 0.5815], ["N", 0.1668, 0.1666, 0.5819], ["N", 0.3334, 0.5012, 0.5822], ["N", 0.5036, 0.8326, 0.582], ["N", 0.502, 0.3335, 0.5812], ["N", 0.6693, 0.6633, 0.5814], ["N", 0.8309, 0.0018, 0.583], ["N", 0.6619, 0.1611, 0.5826], ["N", 0.8338, 0.4985, 0.5815], ["N", 0.9994, 0.8318, 0.5803], ["N", 0.0027, 0.3324, 0.5828], ["Ga", 0.167, 0.667, 0.5415], ["Ga", 0.3331, 0.0004, 0.5406], ["Ga", 0.167, 0.167, 0.5407], ["Ga", 0.3326, 0.5001, 0.5406], ["Ga", 0.5005, 0.8335, 0.5406], ["Ga", 0.5006, 0.3329, 0.5401], ["Ga", 0.6679, 0.6664, 0.5402], ["Ga", 0.8329, 0.0008, 0.5409], ["Ga", 0.6659, 0.1655, 0.5411], ["Ga", 0.8334, 0.5001, 0.5407], ["Ga", 0.9999, 0.8328, 0.54], ["Ga", 0.0005, 0.333, 0.5412], ["N", 0.0, 0.5, 0.5271], ["N", 0.1667, 0.8333, 0.5271], ["N", 0.0, 0.0, 0.5271], ["N", 0.1667, 0.3333, 0.5271], ["N", 0.3333, 0.6667, 0.5271], ["N", 0.3333, 0.1667, 0.5271], ["N", 0.5, 0.5, 0.5271], ["N", 0.6667, 0.8333, 0.5271], ["N", 0.5, 0.0, 0.5271], ["N", 0.6667, 0.3333, 0.5271], ["N", 0.8333, 0.6667, 0.5271], ["N", 0.8333, 0.1667, 0.5271], ["Ga", 0.0, 0.5, 0.4855], ["Ga", 0.1667, 0.8333, 0.4855], ["Ga", 0.0, 0.0, 0.4855], ["Ga", 0.1667, 0.3333, 0.4855], ["Ga", 0.3333, 0.6667, 0.4855], ["Ga", 0.3333, 0.1667, 0.4855], ["Ga", 0.5, 0.5, 0.4855], ["Ga", 0.6667, 0.8333, 0.4855], ["Ga", 0.5, 0.0, 0.4855], ["Ga", 0.6667, 0.3333, 0.4855], ["Ga", 0.8333, 0.6667, 0.4855], ["Ga", 0.8333, 0.1667, 0.4855], ["N", 0.1667, 0.6667, 0.4719], ["N", 0.3333, 1.0, 0.4719], ["N", 0.1667, 0.1667, 0.4719], ["N", 0.3333, 0.5, 0.4719], ["N", 0.5, 0.8333, 0.4719], ["N", 0.5, 0.3333, 0.4719], ["N", 0.6667, 0.6667, 0.4719], ["N", 0.8333, 1.0, 0.4719], ["N", 0.6667, 0.1667, 0.4719], ["N", 0.8333, 0.5, 0.4719], ["N", 0.0, 0.8333, 0.4719], ["N", 1.0, 0.3333, 0.4719], ["Ga", 0.1667, 0.6667, 0.4304], ["Ga", 0.3333, 1.0, 0.4304], ["Ga", 0.1667, 0.1667, 0.4304], ["Ga", 0.3333, 0.5, 0.4304], ["Ga", 0.5, 0.8333, 0.4304], ["Ga", 0.5, 0.3333, 0.4304], ["Ga", 0.6667, 0.6667, 0.4304], ["Ga", 0.8333, 1.0, 0.4304], ["Ga", 0.6667, 0.1667, 0.4304], ["Ga", 0.8333, 0.5, 0.4304], ["Ga", 0.0, 0.8333, 0.4304], ["Ga", 1.0, 0.3333, 0.4304], ["N", 0.0, 0.5, 0.4168], ["N", 0.1667, 0.8333, 0.4168], ["N", 0.0, 0.0, 0.4168], ["N", 0.1667, 0.3333, 0.4168], ["N", 0.3333, 0.6667, 0.4168], ["N", 0.3333, 0.1667, 0.4168], ["N", 0.5, 0.5, 0.4168], ["N", 0.6667, 0.8333, 0.4168], ["N", 0.5, 0.0, 0.4168], ["N", 0.6667, 0.3333, 0.4168], ["N", 0.8333, 0.6667, 0.4168], ["N", 0.8333, 0.1667, 0.4168], ["Ga", 0.0, 0.5, 0.3752], ["Ga", 0.1667, 0.8333, 0.3752], ["Ga", 0.0, 0.0, 0.3752], ["Ga", 0.1667, 0.3333, 0.3752], ["Ga", 0.3333, 0.6667, 0.3752], ["Ga", 0.3333, 0.1667, 0.3752], ["Ga", 0.5, 0.5, 0.3752], ["Ga", 0.6667, 0.8333, 0.3752], ["Ga", 0.5, 0.0, 0.3752], ["Ga", 0.6667, 0.3333, 0.3752], ["Ga", 0.8333, 0.6667, 0.3752], ["Ga", 0.8333, 0.1667, 0.3752], ["N", 0.1667, 0.6667, 0.3616], ["N", 0.3333, 1.0, 0.3616], ["N", 0.1667, 0.1667, 0.3616], ["N", 0.3333, 0.5, 0.3616], ["N", 0.5, 0.8333, 0.3616], ["N", 0.5, 0.3333, 0.3616], ["N", 0.6667, 0.6667, 0.3616], ["N", 0.8333, 1.0, 0.3616], ["N", 0.6667, 0.1667, 0.3616], ["N", 0.8333, 0.5, 0.3616], ["N", 0.0, 0.8333, 0.3616], ["N", 1.0, 0.3333, 0.3616], ["H", 0.3333, 1.0, 0.34], ["H", 0.1667, 0.1667, 0.34], ["H", 0.3333, 0.5, 0.34], ["H", 0.5, 0.8333, 0.34], ["H", 0.6667, 0.6667, 0.34], ["H", 0.6667, 0.1667, 0.34], ["H", 0.8333, 0.5, 0.34], ["H", 0.0, 0.8333, 0.34], ["H", 1.0, 0.3333, 0.34], ["Ga", 0.0007, 0.5005, 0.9981], ["Ga", 0.1688, 0.8324, 0.9999], ["Ga", 0.9944, 0.9949, 0.0015], ["Ga", 0.1656, 0.3324, 0.9991], ["Ga", 0.3458, 0.6662, 0.9997], ["Ga", 0.3303, 0.1663, 0.9996], ["Ga", 0.5002, 0.5006, 0.9973], ["Ga", 0.64, 0.8158, 0.9952], ["Ga", 0.5012, 0.9988, 0.0008], ["Ga", 0.6677, 0.3313, 0.0013], ["Ga", 0.8321, 0.662, 0.0009], ["Ga", 0.8311, 0.1662, 0.0034], ["N", 0.1739, 0.6674, 0.0119], ["N", 0.3342, 0.0009, 0.0128], ["N", 0.1614, 0.1621, 0.0135], ["N", 0.3342, 0.4946, 0.0137], ["N", 0.4997, 0.8375, 0.0158], ["N", 0.4968, 0.3319, 0.0129], ["N", 0.6651, 0.6667, 0.012], ["N", 0.8239, 0.9904, 0.012], ["N", 0.6629, 0.1653, 0.0151], ["N", 0.8351, 0.4989, 0.0147], ["N", 0.9994, 0.8297, 0.0134], ["N", 0.9999, 0.3336, 0.0138], ["Ga", 0.1682, 0.6665, 0.0541], ["Ga", 0.334, 0.0004, 0.0547], ["Ga", 0.1663, 0.1668, 0.0549], ["Ga", 0.334, 0.4993, 0.0547], ["Ga", 0.5008, 0.8339, 0.0558], ["Ga", 0.4994, 0.3338, 0.0545], ["Ga", 0.6657, 0.6672, 0.0541], ["Ga", 0.8309, 0.9972, 0.0544], ["Ga", 0.6655, 0.1665, 0.0559], ["Ga", 0.8342, 0.4997, 0.0553], ["Ga", 1.0, 0.8325, 0.0552], ["Ga", 0.001, 0.3345, 0.055], ["N", 0.0, 0.5, 0.0687], ["N", 0.1667, 0.8333, 0.0687], ["N", 0.0, 0.0, 0.0687], ["N", 0.1667, 0.3333, 0.0687], ["N", 0.3333, 0.6667, 0.0687], ["N", 0.3333, 0.1667, 0.0687], ["N", 0.5, 0.5, 0.0687], ["N", 0.6667, 0.8333, 0.0687], ["N", 0.5, 0.0, 0.0687], ["N", 0.6667, 0.3333, 0.0687], ["N", 0.8333, 0.6667, 0.0687], ["N", 0.8333, 0.1667, 0.0687], ["Ga", 0.0, 0.5, 0.1103], ["Ga", 0.1667, 0.8333, 0.1103], ["Ga", 0.0, 0.0, 0.1103], ["Ga", 0.1667, 0.3333, 0.1103], ["Ga", 0.3333, 0.6667, 0.1103], ["Ga", 0.3333, 0.1667, 0.1103], ["Ga", 0.5, 0.5, 0.1103], ["Ga", 0.6667, 0.8333, 0.1103], ["Ga", 0.5, 0.0, 0.1103], ["Ga", 0.6667, 0.3333, 0.1103], ["Ga", 0.8333, 0.6667, 0.1103], ["Ga", 0.8333, 0.1667, 0.1103], ["N", 0.1667, 0.6667, 0.1239], ["N", 0.3333, 1.0, 0.1239], ["N", 0.1667, 0.1667, 0.1239], ["N", 0.3333, 0.5, 0.1239], ["N", 0.5, 0.8333, 0.1239], ["N", 0.5, 0.3333, 0.1239], ["N", 0.6667, 0.6667, 0.1239], ["N", 0.8333, 1.0, 0.1239], ["N", 0.6667, 0.1667, 0.1239], ["N", 0.8333, 0.5, 0.1239], ["N", 0.0, 0.8333, 0.1239], ["N", 1.0, 0.3333, 0.1239], ["Ga", 0.1667, 0.6667, 0.1655], ["Ga", 0.3333, 1.0, 0.1655], ["Ga", 0.1667, 0.1667, 0.1655], ["Ga", 0.3333, 0.5, 0.1655], ["Ga", 0.5, 0.8333, 0.1655], ["Ga", 0.5, 0.3333, 0.1655], ["Ga", 0.6667, 0.6667, 0.1655], ["Ga", 0.8333, 1.0, 0.1655], ["Ga", 0.6667, 0.1667, 0.1655], ["Ga", 0.8333, 0.5, 0.1655], ["Ga", 0.0, 0.8333, 0.1655], ["Ga", 1.0, 0.3333, 0.1655], ["N", 0.0, 0.5, 0.1791], ["N", 0.1667, 0.8333, 0.1791], ["N", 0.0, 0.0, 0.1791], ["N", 0.1667, 0.3333, 0.1791], ["N", 0.3333, 0.6667, 0.1791], ["N", 0.3333, 0.1667, 0.1791], ["N", 0.5, 0.5, 0.1791], ["N", 0.6667, 0.8333, 0.1791], ["N", 0.5, 0.0, 0.1791], ["N", 0.6667, 0.3333, 0.1791], ["N", 0.8333, 0.6667, 0.1791], ["N", 0.8333, 0.1667, 0.1791], ["Ga", 0.0, 0.5, 0.2206], ["Ga", 0.1667, 0.8333, 0.2206], ["Ga", 0.0, 0.0, 0.2206], ["Ga", 0.1667, 0.3333, 0.2206], ["Ga", 0.3333, 0.6667, 0.2206], ["Ga", 0.3333, 0.1667, 0.2206], ["Ga", 0.5, 0.5, 0.2206], ["Ga", 0.6667, 0.8333, 0.2206], ["Ga", 0.5, 0.0, 0.2206], ["Ga", 0.6667, 0.3333, 0.2206], ["Ga", 0.8333, 0.6667, 0.2206], ["Ga", 0.8333, 0.1667, 0.2206], ["N", 0.1667, 0.6667, 0.2342], ["N", 0.3333, 1.0, 0.2342], ["N", 0.1667, 0.1667, 0.2342], ["N", 0.3333, 0.5, 0.2342], ["N", 0.5, 0.8333, 0.2342], ["N", 0.5, 0.3333, 0.2342], ["N", 0.6667, 0.6667, 0.2342], ["N", 0.8333, 1.0, 0.2342], ["N", 0.6667, 0.1667, 0.2342], ["N", 0.8333, 0.5, 0.2342], ["N", 0.0, 0.8333, 0.2342], ["N", 1.0, 0.3333, 0.2342], ["H", 0.3333, 1.0, 0.2559], ["H", 0.1667, 0.1667, 0.2559], ["H", 0.3333, 0.5, 0.2559], ["H", 0.5, 0.8333, 0.2559], ["H", 0.6667, 0.6667, 0.2559], ["H", 0.6667, 0.1667, 0.2559], ["H", 0.8333, 0.5, 0.2559], ["H", 0.0, 0.8333, 0.2559], ["H", 1.0, 0.3333, 0.2559], ["Si", 0.2054, 0.6724, 0.708], ["O", 0.812, 0.3708, 0.6797], ["Si", 0.8852, 0.9586, 0.935], ["O", 0.0917, 0.0993, 0.8423], ["O", 0.0357, 0.9112, 0.778], ["O", 0.769, 0.821, 0.7873], ["Si", 0.4441, 0.7866, 0.7507], ["Si", 0.8199, 0.5281, 0.835], ["O", 0.2757, 0.3678, 0.8281], ["O", 0.2941, 0.1454, 0.9602], ["O", 0.6036, 0.8227, 0.8978], ["O", 0.6617, 0.787, 0.6337], ["O", 0.446, 0.6464, 0.755], ["O", 0.5298, 0.9794, 0.9615], ["O", 0.8035, 0.6466, 0.8164], ["Ca", 0.6468, 0.8812, 0.8296], ["O", 0.6344, 0.5476, 0.7713], ["O", 0.0631, 0.6694, 0.7127], ["Si", 0.3424, 0.3349, 0.6478], ["O", 0.3641, 0.1846, 0.84], ["O", 0.2199, 0.8191, 0.8531], ["Si", 0.5286, 0.656, 0.6494], ["O", 0.4656, 0.8675, 0.781], ["O", 0.1419, 0.8622, 0.6331], ["O", 0.7157, 0.0757, 0.859], ["O", 0.1679, 0.6481, 0.9076], ["O", 0.8915, 0.003, 0.7453], ["Ca", 0.5791, 0.2965, 0.6843], ["Si", 0.4529, 0.0017, 0.7917], ["Si", 0.171, 0.0002, 0.9469], ["O", 0.4289, 0.7567, 0.8458], ["Ca", 0.0761, 0.6803, 0.7633], ["O", 0.2398, 0.3675, 0.7453], ["O", 0.7391, 0.9259, 0.9527], ["Si", 0.7223, 0.7902, 0.8891], ["Si", 0.1234, 0.4067, 0.7379], ["O", 0.8659, 0.688, 0.6343], ["O", 0.2082, 0.338, 0.6352], ["Si", 0.6256, 0.4697, 0.8883], ["O", 0.9692, 0.47, 0.6341], ["O", 0.6746, 0.3455, 0.9626], ["O", 0.3622, 0.2135, 0.6329], ["Ca", 0.0076, 0.6697, 0.9323], ["Si", 0.5969, 0.002, 0.7036], ["O", 0.5527, 0.6368, 0.8166], ["O", 0.9755, 0.9709, 0.632], ["O", 0.8447, 0.509, 0.7549], ["O", 0.6613, 0.4977, 0.7161], ["O", 0.4829, 0.4986, 0.6341], ["O", 0.722, 0.4908, 0.9159], ["O", 0.4507, 0.9502, 0.883], ["Ca", 0.9936, 0.8686, 0.8396], ["O", 0.6396, 0.6221, 0.882], ["O", 0.1723, 0.0002, 0.9134], ["O", 0.9895, 0.8485, 0.6784], ["O", 0.4167, 0.9302, 0.6317], ["Si", 0.4128, 0.8297, 0.6564], ["O", 0.9445, 0.0994, 0.9179], ["Ca", 0.8805, 0.6083, 0.6869], ["O", 0.8267, 0.1917, 0.6366], ["Si", 0.6216, 0.0826, 0.8846], ["Si", 0.3868, 0.8705, 0.8526], ["O", 0.966, 0.6293, 0.8519], ["O", 0.6921, 0.4555, 0.8578], ["Si", 0.1629, 0.5196, 0.8905], ["O", 0.217, 0.069, 0.7386], ["O", 0.6831, 0.3266, 0.6337], ["Si", 0.6784, 0.6534, 0.7982], ["O", 0.4624, 0.3646, 0.8927], ["Si", 0.2038, 0.043, 0.7713], ["O", 0.3092, 0.5251, 0.8997], ["O", 0.5307, 0.0988, 0.7029], ["O", 0.0914, 0.4774, 0.7647], ["O", 0.8097, 0.8696, 0.8602], ["O", 0.1653, 0.8606, 0.9604], ["O", 0.1272, 0.6596, 0.8075], ["O", 0.3989, 0.6888, 0.6377], ["O", 0.2883, 0.7582, 0.6793], ["O", 0.1733, 0.3417, 0.961], ["O", 0.1852, 0.5141, 0.7097], ["Ca", 0.4168, 0.5466, 0.8577], ["O", 0.0081, 0.5145, 0.9602], ["Ca", 0.3371, 0.3751, 0.932], ["Si", 0.9151, 0.1141, 0.7195], ["O", 0.2956, 0.7579, 0.7366], ["Ca", 0.1767, 0.063, 0.6944], ["Ca", 0.4357, 0.4963, 0.7184], ["O", 0.5936, 0.2094, 0.8802], ["Si", 0.7428, 0.5638, 0.7455], ["O", 0.8445, 0.7384, 0.7416], ["Ca", 0.9494, 0.1488, 0.8724], ["Ca", 0.8318, 0.3246, 0.7735], ["Si", 0.1218, 0.6568, 0.8407], ["Ca", 0.4112, 0.7483, 0.9249], ["O", 0.5379, 0.4829, 0.9578], ["O", 0.5302, 0.6436, 0.6821], ["O", 0.0068, 0.9739, 0.9587], ["O", 0.5627, 0.8949, 0.7296], ["Si", 0.888, 0.8736, 0.7618], ["O", 0.5623, 0.913, 0.6731], ["O", 0.006, 0.1106, 0.694], ["Si", 0.2415, 0.2075, 0.827], ["O", 0.3666, 0.3218, 0.6808], ["O", 0.8152, 0.6325, 0.9617], ["O", 0.1644, 0.5516, 0.8556], ["Si", 0.6843, 0.485, 0.9503], ["Ca", 0.2956, 0.4924, 0.7885], ["Si", 0.9951, 0.8415, 0.6448], ["O", 0.2276, 0.1675, 0.7925], ["O", 0.4569, 0.9883, 0.827], ["Ca", 0.9894, 0.3241, 0.9393], ["O", 0.0326, 0.3639, 0.8931], ["O", 0.2992, 0.9744, 0.7821], ["Si", 0.8286, 0.3394, 0.6474], ["O", 0.684, 0.089, 0.916], ["O", 0.7681, 0.076, 0.7034], ["O", 0.4675, 0.6942, 0.9691], ["O", 0.8061, 0.1765, 0.9648], ["O", 0.8402, 0.8228, 0.9145], ["Ca", 0.3623, 0.1272, 0.8857], ["Si", 0.6844, 0.0448, 0.9485], ["Ca", 0.8252, 0.0024, 0.6608], ["O", 0.9651, 0.2662, 0.7336], ["O", 0.8084, 0.4046, 0.8162], ["O", 0.5887, 0.1491, 0.7856], ["Ca", 0.5902, 0.2356, 0.8326]]}, "structure_after_r2scan": {"lattice_angstrom": [[9.567, 5.524, 0.0], [-9.567, 5.524, 0.0], [0.0, 0.0, 47.09]], "sites_fractional": [["Ga", 0.0003, 0.5, 0.5967], ["Ga", 0.1685, 0.8393, 0.5962], ["Ga", 0.0009, 0.9998, 0.5938], ["Ga", 0.1694, 0.3334, 0.5973], ["Ga", 0.3402, 0.6701, 0.596], ["Ga", 0.3351, 0.1684, 0.5956], ["Ga", 0.5022, 0.4995, 0.593], ["Ga", 0.6698, 0.8298, 0.595], ["Ga", 0.4946, 0.9959, 0.5962], ["Ga", 0.667, 0.333, 0.5956], ["Ga", 0.8381, 0.666, 0.5959], ["Ga", 0.833, 0.1712, 0.597], ["N", 0.1712, 0.6692, 0.5846], ["N", 0.3341, 0.0033, 0.5818], ["N", 0.1678, 0.1678, 0.5821], ["N", 0.3347, 0.5025, 0.5823], ["N", 0.5041, 0.8337, 0.5822], ["N", 0.5029, 0.3346, 0.5815], ["N", 0.6702, 0.6644, 0.5816], ["N", 0.832, 0.0028, 0.5832], ["N", 0.6632, 0.1627, 0.5828], ["N", 0.8348, 0.4996, 0.5818], ["N", 0.0001, 0.833, 0.5805], ["N", 0.0036, 0.3334, 0.583], ["Ga", 0.167, 0.667, 0.5416], ["Ga", 0.3332, 0.0006, 0.5407], ["Ga", 0.1671, 0.1672, 0.5408], ["Ga", 0.3326, 0.5002, 0.5406], ["Ga", 0.5006, 0.8337, 0.5407], ["Ga", 0.5007, 0.333, 0.5403], ["Ga", 0.6681, 0.6665, 0.5403], ["Ga", 0.833, 0.001, 0.541], ["Ga", 0.666, 0.1658, 0.5411], ["Ga", 0.8335, 0.5003, 0.5408], ["Ga", 0.9999, 0.8328, 0.5402], ["Ga", 0.0007, 0.3332, 0.5413], ["N", 0.0, 0.5, 0.5271], ["N", 0.1667, 0.8333, 0.5271], ["N", 0.0, 0.0, 0.5271], ["N", 0.1667, 0.3333, 0.5271], ["N", 0.3333, 0.6667, 0.5271], ["N", 0.3333, 0.1667, 0.5271], ["N", 0.5, 0.5, 0.5271], ["N", 0.6667, 0.8333, 0.5271], ["N", 0.5, 0.0, 0.5271], ["N", 0.6667, 0.3333, 0.5271], ["N", 0.8333, 0.6667, 0.5271], ["N", 0.8333, 0.1667, 0.5271], ["Ga", 0.0, 0.5, 0.4855], ["Ga", 0.1667, 0.8333, 0.4855], ["Ga", 0.0, 0.0, 0.4855], ["Ga", 0.1667, 0.3333, 0.4855], ["Ga", 0.3333, 0.6667, 0.4855], ["Ga", 0.3333, 0.1667, 0.4855], ["Ga", 0.5, 0.5, 0.4855], ["Ga", 0.6667, 0.8333, 0.4855], ["Ga", 0.5, 0.0, 0.4855], ["Ga", 0.6667, 0.3333, 0.4855], ["Ga", 0.8333, 0.6667, 0.4855], ["Ga", 0.8333, 0.1667, 0.4855], ["N", 0.1667, 0.6667, 0.4719], ["N", 0.3333, 1.0, 0.4719], ["N", 0.1667, 0.1667, 0.4719], ["N", 0.3333, 0.5, 0.4719], ["N", 0.5, 0.8333, 0.4719], ["N", 0.5, 0.3333, 0.4719], ["N", 0.6667, 0.6667, 0.4719], ["N", 0.8333, 1.0, 0.4719], ["N", 0.6667, 0.1667, 0.4719], ["N", 0.8333, 0.5, 0.4719], ["N", 0.0, 0.8333, 0.4719], ["N", 1.0, 0.3333, 0.4719], ["Ga", 0.1667, 0.6667, 0.4304], ["Ga", 0.3333, 1.0, 0.4304], ["Ga", 0.1667, 0.1667, 0.4304], ["Ga", 0.3333, 0.5, 0.4304], ["Ga", 0.5, 0.8333, 0.4304], ["Ga", 0.5, 0.3333, 0.4304], ["Ga", 0.6667, 0.6667, 0.4304], ["Ga", 0.8333, 1.0, 0.4304], ["Ga", 0.6667, 0.1667, 0.4304], ["Ga", 0.8333, 0.5, 0.4304], ["Ga", 0.0, 0.8333, 0.4304], ["Ga", 1.0, 0.3333, 0.4304], ["N", 0.0, 0.5, 0.4168], ["N", 0.1667, 0.8333, 0.4168], ["N", 0.0, 0.0, 0.4168], ["N", 0.1667, 0.3333, 0.4168], ["N", 0.3333, 0.6667, 0.4168], ["N", 0.3333, 0.1667, 0.4168], ["N", 0.5, 0.5, 0.4168], ["N", 0.6667, 0.8333, 0.4168], ["N", 0.5, 0.0, 0.4168], ["N", 0.6667, 0.3333, 0.4168], ["N", 0.8333, 0.6667, 0.4168], ["N", 0.8333, 0.1667, 0.4168], ["Ga", 0.0, 0.5, 0.3752], ["Ga", 0.1667, 0.8333, 0.3752], ["Ga", 0.0, 0.0, 0.3752], ["Ga", 0.1667, 0.3333, 0.3752], ["Ga", 0.3333, 0.6667, 0.3752], ["Ga", 0.3333, 0.1667, 0.3752], ["Ga", 0.5, 0.5, 0.3752], ["Ga", 0.6667, 0.8333, 0.3752], ["Ga", 0.5, 0.0, 0.3752], ["Ga", 0.6667, 0.3333, 0.3752], ["Ga", 0.8333, 0.6667, 0.3752], ["Ga", 0.8333, 0.1667, 0.3752], ["N", 0.1667, 0.6667, 0.3616], ["N", 0.3333, 1.0, 0.3616], ["N", 0.1667, 0.1667, 0.3616], ["N", 0.3333, 0.5, 0.3616], ["N", 0.5, 0.8333, 0.3616], ["N", 0.5, 0.3333, 0.3616], ["N", 0.6667, 0.6667, 0.3616], ["N", 0.8333, 1.0, 0.3616], ["N", 0.6667, 0.1667, 0.3616], ["N", 0.8333, 0.5, 0.3616], ["N", 0.0, 0.8333, 0.3616], ["N", 1.0, 0.3333, 0.3616], ["H", 0.3333, 1.0, 0.34], ["H", 0.1667, 0.1667, 0.34], ["H", 0.3333, 0.5, 0.34], ["H", 0.5, 0.8333, 0.34], ["H", 0.6667, 0.6667, 0.34], ["H", 0.6667, 0.1667, 0.34], ["H", 0.8333, 0.5, 0.34], ["H", 0.0, 0.8333, 0.34], ["H", 1.0, 0.3333, 0.34], ["Ga", 0.0002, 0.5021, 0.9983], ["Ga", 0.1684, 0.8336, 0.9999], ["Ga", 0.9942, 0.996, 0.0015], ["Ga", 0.1649, 0.3333, 0.9991], ["Ga", 0.3453, 0.6674, 0.9993], ["Ga", 0.3298, 0.1668, 1.0], ["Ga", 0.4991, 0.5004, 0.9978], ["Ga", 0.6409, 0.8175, 0.9957], ["Ga", 0.5015, 1.0, 0.0008], ["Ga", 0.6673, 0.3325, 0.0013], ["Ga", 0.8312, 0.6627, 0.001], ["Ga", 0.8314, 0.1679, 0.0035], ["N", 0.1738, 0.6689, 0.0119], ["N", 0.3344, 0.0015, 0.0129], ["N", 0.1608, 0.1629, 0.0136], ["N", 0.3338, 0.4958, 0.0136], ["N", 0.4997, 0.8381, 0.0158], ["N", 0.4966, 0.3323, 0.0131], ["N", 0.6641, 0.6671, 0.0122], ["N", 0.8241, 0.9916, 0.012], ["N", 0.6632, 0.1667, 0.0151], ["N", 0.8344, 0.4999, 0.0148], ["N", 0.9988, 0.8308, 0.0134], ["N", 0.9998, 0.3351, 0.0139], ["Ga", 0.1683, 0.6668, 0.054], ["Ga", 0.334, 0.0004, 0.0548], ["Ga", 0.1661, 0.167, 0.055], ["Ga", 0.3338, 0.4993, 0.0547], ["Ga", 0.5006, 0.8339, 0.0558], ["Ga", 0.4994, 0.3337, 0.0546], ["Ga", 0.6656, 0.6672, 0.0543], ["Ga", 0.831, 0.9975, 0.0544], ["Ga", 0.6654, 0.1667, 0.0559], ["Ga", 0.8341, 0.4998, 0.0554], ["Ga", 0.9998, 0.8326, 0.0551], ["Ga", 0.0011, 0.3348, 0.055], ["N", 0.0, 0.5, 0.0687], ["N", 0.1667, 0.8333, 0.0687], ["N", 0.0, 0.0, 0.0687], ["N", 0.1667, 0.3333, 0.0687], ["N", 0.3333, 0.6667, 0.0687], ["N", 0.3333, 0.1667, 0.0687], ["N", 0.5, 0.5, 0.0687], ["N", 0.6667, 0.8333, 0.0687], ["N", 0.5, 0.0, 0.0687], ["N", 0.6667, 0.3333, 0.0687], ["N", 0.8333, 0.6667, 0.0687], ["N", 0.8333, 0.1667, 0.0687], ["Ga", 0.0, 0.5, 0.1103], ["Ga", 0.1667, 0.8333, 0.1103], ["Ga", 0.0, 0.0, 0.1103], ["Ga", 0.1667, 0.3333, 0.1103], ["Ga", 0.3333, 0.6667, 0.1103], ["Ga", 0.3333, 0.1667, 0.1103], ["Ga", 0.5, 0.5, 0.1103], ["Ga", 0.6667, 0.8333, 0.1103], ["Ga", 0.5, 0.0, 0.1103], ["Ga", 0.6667, 0.3333, 0.1103], ["Ga", 0.8333, 0.6667, 0.1103], ["Ga", 0.8333, 0.1667, 0.1103], ["N", 0.1667, 0.6667, 0.1239], ["N", 0.3333, 1.0, 0.1239], ["N", 0.1667, 0.1667, 0.1239], ["N", 0.3333, 0.5, 0.1239], ["N", 0.5, 0.8333, 0.1239], ["N", 0.5, 0.3333, 0.1239], ["N", 0.6667, 0.6667, 0.1239], ["N", 0.8333, 1.0, 0.1239], ["N", 0.6667, 0.1667, 0.1239], ["N", 0.8333, 0.5, 0.1239], ["N", 0.0, 0.8333, 0.1239], ["N", 1.0, 0.3333, 0.1239], ["Ga", 0.1667, 0.6667, 0.1655], ["Ga", 0.3333, 1.0, 0.1655], ["Ga", 0.1667, 0.1667, 0.1655], ["Ga", 0.3333, 0.5, 0.1655], ["Ga", 0.5, 0.8333, 0.1655], ["Ga", 0.5, 0.3333, 0.1655], ["Ga", 0.6667, 0.6667, 0.1655], ["Ga", 0.8333, 1.0, 0.1655], ["Ga", 0.6667, 0.1667, 0.1655], ["Ga", 0.8333, 0.5, 0.1655], ["Ga", 0.0, 0.8333, 0.1655], ["Ga", 1.0, 0.3333, 0.1655], ["N", 0.0, 0.5, 0.1791], ["N", 0.1667, 0.8333, 0.1791], ["N", 0.0, 0.0, 0.1791], ["N", 0.1667, 0.3333, 0.1791], ["N", 0.3333, 0.6667, 0.1791], ["N", 0.3333, 0.1667, 0.1791], ["N", 0.5, 0.5, 0.1791], ["N", 0.6667, 0.8333, 0.1791], ["N", 0.5, 0.0, 0.1791], ["N", 0.6667, 0.3333, 0.1791], ["N", 0.8333, 0.6667, 0.1791], ["N", 0.8333, 0.1667, 0.1791], ["Ga", 0.0, 0.5, 0.2206], ["Ga", 0.1667, 0.8333, 0.2206], ["Ga", 0.0, 0.0, 0.2206], ["Ga", 0.1667, 0.3333, 0.2206], ["Ga", 0.3333, 0.6667, 0.2206], ["Ga", 0.3333, 0.1667, 0.2206], ["Ga", 0.5, 0.5, 0.2206], ["Ga", 0.6667, 0.8333, 0.2206], ["Ga", 0.5, 0.0, 0.2206], ["Ga", 0.6667, 0.3333, 0.2206], ["Ga", 0.8333, 0.6667, 0.2206], ["Ga", 0.8333, 0.1667, 0.2206], ["N", 0.1667, 0.6667, 0.2342], ["N", 0.3333, 1.0, 0.2342], ["N", 0.1667, 0.1667, 0.2342], ["N", 0.3333, 0.5, 0.2342], ["N", 0.5, 0.8333, 0.2342], ["N", 0.5, 0.3333, 0.2342], ["N", 0.6667, 0.6667, 0.2342], ["N", 0.8333, 1.0, 0.2342], ["N", 0.6667, 0.1667, 0.2342], ["N", 0.8333, 0.5, 0.2342], ["N", 0.0, 0.8333, 0.2342], ["N", 1.0, 0.3333, 0.2342], ["H", 0.3333, 1.0, 0.2559], ["H", 0.1667, 0.1667, 0.2559], ["H", 0.3333, 0.5, 0.2559], ["H", 0.5, 0.8333, 0.2559], ["H", 0.6667, 0.6667, 0.2559], ["H", 0.6667, 0.1667, 0.2559], ["H", 0.8333, 0.5, 0.2559], ["H", 0.0, 0.8333, 0.2559], ["H", 1.0, 0.3333, 0.2559], ["Si", 0.2123, 0.6792, 0.7082], ["O", 0.814, 0.3703, 0.6802], ["Si", 0.8873, 0.9636, 0.9345], ["O", 0.1019, 0.1066, 0.8432], ["O", 0.0404, 0.9189, 0.778], ["O", 0.7762, 0.8292, 0.7878], ["Si", 0.4501, 0.7955, 0.7507], ["Si", 0.8196, 0.5337, 0.8356], ["O", 0.2794, 0.3741, 0.8281], ["O", 0.2928, 0.147, 0.9609], ["O", 0.603, 0.822, 0.8979], ["O", 0.6648, 0.7899, 0.6339], ["O", 0.4549, 0.6564, 0.7543], ["O", 0.5326, 0.984, 0.9618], ["O", 0.7969, 0.6478, 0.8172], ["Ca", 0.6403, 0.8863, 0.8291], ["O", 0.6373, 0.556, 0.7707], ["O", 0.0682, 0.6728, 0.7126], ["Si", 0.344, 0.3385, 0.6479], ["O", 0.3748, 0.1963, 0.8388], ["O", 0.2194, 0.826, 0.8547], ["Si", 0.5311, 0.6596, 0.6495], ["O", 0.4663, 0.8707, 0.7817], ["O", 0.144, 0.8616, 0.6335], ["O", 0.7112, 0.0843, 0.8589], ["O", 0.1628, 0.6487, 0.9072], ["O", 0.8962, 0.0133, 0.746], ["Ca", 0.5823, 0.3024, 0.6839], ["Si", 0.4566, 0.0073, 0.7922], ["Si", 0.1709, 0.0033, 0.947], ["O", 0.4262, 0.7587, 0.8469], ["Ca", 0.0815, 0.6905, 0.7631], ["O", 0.2474, 0.3756, 0.7463], ["O", 0.742, 0.93, 0.9526], ["Si", 0.7253, 0.7966, 0.8883], ["Si", 0.1316, 0.4156, 0.7387], ["O", 0.8672, 0.6898, 0.6347], ["O", 0.2092, 0.3413, 0.6356], ["Si", 0.6254, 0.4743, 0.8878], ["O", 0.9703, 0.4724, 0.6346], ["O", 0.6729, 0.3477, 0.9627], ["O", 0.3617, 0.2152, 0.6334], ["Ca", 0.0048, 0.6719, 0.932], ["Si", 0.6033, 0.0105, 0.7037], ["O", 0.5508, 0.6444, 0.8154], ["O", 0.9796, 0.9738, 0.6325], ["O", 0.8495, 0.52, 0.7555], ["O", 0.6672, 0.505, 0.7158], ["O", 0.4846, 0.5013, 0.6345], ["O", 0.7177, 0.4933, 0.916], ["O", 0.4502, 0.953, 0.8837], ["Ca", 0.9903, 0.8764, 0.8367], ["O", 0.6492, 0.6299, 0.8803], ["O", 0.1733, 0.0055, 0.9136], ["O", 0.9927, 0.8499, 0.6786], ["O", 0.4255, 0.9393, 0.6325], ["Si", 0.4196, 0.8362, 0.6567], ["O", 0.9466, 0.1052, 0.9177], ["Ca", 0.8865, 0.6089, 0.6863], ["O", 0.8281, 0.1928, 0.6369], ["Si", 0.6186, 0.0874, 0.8854], ["Si", 0.3848, 0.8734, 0.8534], ["O", 0.9609, 0.6387, 0.8536], ["O", 0.6914, 0.4536, 0.858], ["Si", 0.1567, 0.5224, 0.889], ["O", 0.2187, 0.074, 0.7382], ["O", 0.6845, 0.3287, 0.6342], ["Si", 0.6793, 0.6608, 0.7978], ["O", 0.4606, 0.3757, 0.8919], ["Si", 0.2086, 0.0508, 0.771], ["O", 0.3019, 0.5257, 0.8984], ["O", 0.5346, 0.1049, 0.7026], ["O", 0.1001, 0.4878, 0.7654], ["O", 0.8111, 0.882, 0.8597], ["O", 0.1634, 0.8625, 0.9605], ["O", 0.1138, 0.6817, 0.8082], ["O", 0.4028, 0.6939, 0.6382], ["O", 0.2954, 0.7655, 0.6797], ["O", 0.1702, 0.3441, 0.9611], ["O", 0.1951, 0.5225, 0.7104], ["Ca", 0.4202, 0.5494, 0.858], ["O", 0.0061, 0.5176, 0.9605], ["Ca", 0.3357, 0.3843, 0.9318], ["Si", 0.9214, 0.1228, 0.7197], ["O", 0.3015, 0.7666, 0.7367], ["Ca", 0.1809, 0.0661, 0.6938], ["Ca", 0.439, 0.5017, 0.7182], ["O", 0.5876, 0.2128, 0.8823], ["Si", 0.7474, 0.5731, 0.7451], ["O", 0.8473, 0.7476, 0.7413], ["Ca", 0.9481, 0.1521, 0.8718], ["Ca", 0.8406, 0.3374, 0.7742], ["Si", 0.1155, 0.668, 0.8412], ["Ca", 0.4082, 0.7502, 0.9241], ["O", 0.5345, 0.4832, 0.9582], ["O", 0.5338, 0.6486, 0.6822], ["O", 0.0069, 0.9775, 0.9586], ["O", 0.5702, 0.9083, 0.7305], ["Si", 0.893, 0.8823, 0.7617], ["O", 0.5687, 0.9171, 0.6738], ["O", 0.0101, 0.1139, 0.6944], ["Si", 0.2484, 0.215, 0.8267], ["O", 0.3685, 0.3263, 0.681], ["O", 0.8123, 0.6337, 0.9619], ["O", 0.1556, 0.5576, 0.8544], ["Si", 0.6811, 0.4866, 0.9503], ["Ca", 0.3123, 0.5, 0.7885], ["Si", 0.9975, 0.843, 0.645], ["O", 0.2299, 0.1742, 0.7923], ["O", 0.455, 0.9895, 0.8275], ["Ca", 0.9883, 0.3297, 0.9386], ["O", 0.0257, 0.367, 0.892], ["O", 0.3065, 0.9855, 0.7819], ["Si", 0.83, 0.3402, 0.6477], ["O", 0.6861, 0.0918, 0.916], ["O", 0.7744, 0.0849, 0.7037], ["O", 0.4629, 0.6959, 0.9685], ["O", 0.8084, 0.1795, 0.9649], ["O", 0.8425, 0.8284, 0.9139], ["Ca", 0.3559, 0.1335, 0.8847], ["Si", 0.6866, 0.0478, 0.9485], ["Ca", 0.8291, 0.005, 0.6614], ["O", 0.9742, 0.2756, 0.7338], ["O", 0.8164, 0.4122, 0.8172], ["O", 0.5975, 0.1522, 0.787], ["Ca", 0.6003, 0.2364, 0.834]]}, "definitions": "The barrier for holes is the channel's valence edge less the insulator's, and that for electrons is the insulator's conduction edge less the channel's. By our own rule, the glass's valence edge passes over one filled level for every 20 anions, which in oxides usually puts it 0.2 to 0.7 eV under the highest, and with nitrogen can put it further. Its conduction edge passes over up to as many empty levels that are spread over fewer than ten atoms.", "run_times": ["r²SCAN and HSE06 on the channel's crystal (4 atoms): 11 s on 16 vCPUs (Intel Xeon).", "melt, quench and vibrations of the glass with PET-MAD, 6 runs (117 atoms): 1,856 to 2,880 s each on 4 vCPUs (AMD EPYC).", "r²SCAN relaxation of the glass in the DFT code, 6 runs (117 atoms): 149 to 402 s each on 16 vCPUs (AMD EPYC).", "levels of the glass in the DFT code, once with HSE06 and twice with dielectric-dependent PBE0, 6 runs (117 atoms): 276 to 575 s each on 16 vCPUs (AMD EPYC).", "melt and quench of the insulator on the channel with PET-MAD, 10 runs (294 atoms): 819 to 5,974 s each on 16 vCPUs (AMD EPYC, Intel Xeon).", "r²SCAN relaxation of the stack in the DFT code, 10 runs (384 atoms): 336 to 819 s each on 16 vCPUs (AMD EPYC, Intel Xeon)."]}